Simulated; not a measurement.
{"formula": "SrSn(PO4)2", "space_group": "C2/m", "property": "band gap", "method": {"name": "HSE06, without phonons or spin–orbit coupling, but for the values that name the coupling", "program": "dft", "known_error": "In our tests on crystals other than halides to which it gave 4 to 6 eV, HSE06 missed 14 measured band gaps by 0.4 eV on average, nearly always too narrow, and 28 edges of absorption by as much, either way."}, "notes": ["The change that spin–orbit coupling makes to the gap is from HSE06 made self-consistent with it.", "Coordinates of k are in the reciprocal axes of the conventional cell."], "structure": {"cell": {"a": 8.074, "b": 5.26, "c": 7.539, "beta": 93.51}, "sites": [["Sr", "2a", 0, 0, 0], ["Sn", "2c", 0, 0, 0.5], ["P", "4i", 0.3685, 0, 0.7183], ["O", "4i", 0.2453, 0, 0.5559], ["O", "4i", 0.2996, 0, 0.8993], ["O", "8j", 0.0204, 0.2591, 0.2977]], "relaxed_in": "r²SCAN", "starting_structure": "a calculated one from the Open Quantum Materials Database"}, "values": {"band_gap_eV": 5.76, "gap_type": "indirect", "valence_top_at": "zone-boundary point k = (1, 0, 0)", "conduction_bottom_at": "Γ", "least_direct_gap_eV": 5.96, "least_direct_gap_at": "Γ", "band_gap_with_spin_orbit_eV": 5.76, "least_direct_gap_with_spin_orbit_eV": 5.96}, "measured": ["Measured on SrSn(PO4)2 (phase not stated): optical gap 3.76 eV (UV absorption edge, UV-Vis absorption)."], "ground_state": {"method": "r²SCAN", "program": "dft", "energy_above_hull_meV_per_atom": 0, "band_gap_eV": 4.61, "band_gap_with_spin_orbit_eV": 4.62, "magnetic_order": "none"}, "run_times": {"this_property": ["HSE06 single point with band energies (12 atoms, 36 k-points, bands at 4 k-points): 12 s on 16 vCPUs (AMD EPYC).", "HSE06 single point (12 atoms, 24 k-points): 9 s on 16 vCPUs (AMD EPYC).", "HSE06+SOC single point (12 atoms, 24 k-points): 25 s on 16 vCPUs (AMD EPYC).", "Together these used 12 vCPU-minutes."]}}